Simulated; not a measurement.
{"formula": "C12H8O4", "space_group": "C2/c", "property": "relaxed structure and formation energy", "method": {"name": "r²SCAN+rVV10", "program": "dft", "known_error": "On molecular and organic crystals with hydrogen in our tests, none with a Hubbard U, it put 14 formation energies 0.1 eV per atom below their measured enthalpies, and made volumes 5% too small, on average. Its competing phases and elements may have used any of our builds. Put on one zero, their energies agreed within 0.13 meV per atom in nine of ten, but about one magnetic run in fifty ended in another state."}, "notes": ["A learned potential took the relaxation's first steps, and DFT finished it. No distortion of lower symmetry was looked for, except any that an order of spins or orbitals brings, so the crystal may be unstable against one.", "The hull is built from a list of measured and predicted phases of these elements, in the same method. Most of those were relaxed by a learned potential and then loosely by DFT, which in a few left the potential's cell as it was.", "The formation energy leaves out zero-point energy, which matters with so much hydrogen.", "The cohesive energy is relative to free atoms, and not to free molecules.", "An organic compound can lie far above the hull and still keep, since its bonds change only over high barriers.", "The groups are judged by their atoms' distances, and leave out bonds to metals.", "A label such as C1 counts that element's sites, in the structure's order.", "The formation energy is relative to graphite, H₂ molecules and O₂ molecules.", "Our list of phases has no other structure of this formula, so none was compared.", "In a crystal of molecules, the gap in r²SCAN+rVV10 was typically 35 to 45% narrower than by G₀W₀ in our tests."], "structure": {"cell": {"a": 4.95, "b": 18.853, "c": 9.367, "beta": 96.34}, "sites": [["C", "8f", 0.0979, 0.1096, 0.1995], ["C", "8f", 0.1024, 0.0197, 0.7021], ["C", "8f", 0.1036, 0.148, 0.7042], ["C", "8f", 0.1721, 0.1746, 0.1241], ["C", "8f", 0.1955, 0.046, 0.1545], ["C", "8f", 0.2027, 0.0851, 0.6569], ["H", "8f", 0.0628, 0.2869, 0.9887], ["H", "8f", 0.1405, 0.4147, 0.4153], ["H", "8f", 0.1861, 0.1978, 0.6711], ["H", "8f", 0.1584, 0.4538, 0.9235], ["O", "8f", 0.0148, 0.2247, 0.1001], ["O", "8f", 0.0873, 0.3284, 0.9231]], "relaxed_in": "r²SCAN+rVV10", "before_relaxation": {"source": "a measured one from the Crystallography Open Database", "space_group": "C2/c", "cell": {"a": 5.087, "b": 19.222, "c": 9.552, "beta": 93.81}, "sites": [["C", "8f", 0.0964, 0.1102, 0.1988], ["C", "8f", 0.1002, 0.0165, 0.7019], ["C", "8f", 0.1011, 0.1421, 0.7042], ["C", "8f", 0.1697, 0.1747, 0.1235], ["C", "8f", 0.1911, 0.0482, 0.1535], ["C", "8f", 0.1989, 0.0811, 0.6566], ["H", "8f", 0.064, 0.286, 0.985], ["H", "8f", 0.161, 0.42, 0.409], ["H", "8f", 0.174, 0.186, 0.675], ["H", "8f", 0.178, 0.451, 0.914], ["O", "8f", 0.0162, 0.2229, 0.1012], ["O", "8f", 0.0944, 0.3276, 0.9239]]}}, "values": {"formation_energy_eV_per_atom": -0.352, "energy_above_hull_meV_per_atom": 182, "cohesive_energy_eV_per_atom": 5.46, "band_gap_eV": 2.37, "gap_is_direct": false, "least_direct_gap_eV": 2.48, "density_g_per_cm3": 1.65, "volume_Å3_per_atom": 9.05, "magnetic_order": "none", "covalent_groups_of_non_metals_per_formula_unit": {"C12H8O4": 1}, "dimensions_of_bonding": 0, "is_polar": false, "nearest_neighbours_Å": {"H–O": 1.01, "C–H": 1.08, "C–O": 1.23, "C–C": 1.37}, "neighbours": {"C1 and C2": "3 C at 1.38 to 1.48 Å", "C3, C5 and C6": "1 H at 1.08 Å and 2 C at 1.37 to 1.41 Å (C–C–C 120 to 122°)", "C4": "2 O at 1.23 and 1.32 Å (123° apart) and 1 C at 1.48 Å", "H1": "1 O at 1.01 Å, facing 1 O at 1.60 Å (O–H···O 176°)", "H2, H3 and H4": "1 C at 1.08 Å", "O1": "1 C at 1.23 Å", "O2": "1 H at 1.01 Å and 1 C at 1.32 Å"}, "lowest_mixture_of_other_formulas": [{"formula": "H2O", "space_group": "R-3", "share_of_atoms": 0.5, "formation_energy_eV_per_atom": -1.067, "structure_is_from": "the Materials Project"}, {"formula": "C", "share_of_atoms": 0.5}], "energy_above_that_mixture_meV_per_atom": 182}, "measured": ["Measured at an unlisted temperature: a = 5.087 Å, b = 19.222 Å, c = 9.552 Å and β = 93.81° (Fitzgerald and Gerkin, Acta Crystallographica C, 1992; COD 2000440). The relaxed volume is 6.8% smaller. In the measured cell, the relaxed fractional coordinates put every atom but H within 0.12 Å of its measured place, and every H within 0.24 Å. A measured place of H is often rough, above all where it was found with X-rays, which hardly see H and put it too near the atom that it is bonded to.", "Measured: volume 9.71 Å³/atom (diffraction)."], "notes_on_the_results": {"notes": ["Its volume ends 7% smaller than in the measured structure from which it began. The calculation leaves out thermal and zero-point expansion.", "The strongest bonds, judged by their lengths, form separate C₁₂H₈O₄ groups, and the shortest contact between those is H–O at 1.60 Å. Between atoms other than H it is O–O at 2.61 Å.", "No moments survive from a start with parallel spins.", "The band gap is indirect, from the zone-boundary point k = (0.5, 0.5, 0) to the zone-boundary point k = (0, 1, 0). The least direct gap lies at a point near k = (0.49, 0.45, −0.11). Here k is in the reciprocal axes of the conventional cell."]}, "run_times": {"relaxation_and_ground_state": ["The learned potential PET-MAD, first guess at the structure, which DFT may not use (48 atoms): 18 s on 4 vCPUs (AMD EPYC).", "r²SCAN+rVV10 single point (48 atoms, 20 k-points, spin-polarised): 11 s on 16 vCPUs (Intel Xeon).", "r²SCAN+rVV10 relaxation, 3 runs (48 atoms): from 9 s (24 k-points, 2 steps) to 16 s (20 k-points, 12 steps) on 16 vCPUs (Intel Xeon), summing to 40 s.", "r²SCAN+rVV10 single point with band energies, 3 runs (48 atoms, 24 k-points): from 9 s (bands at 57 k-points) to 16 s (bands at 70 k-points) on 16 vCPUs (Intel Xeon), summing to 37 s.", "Together these used 25 vCPU-minutes."]}}